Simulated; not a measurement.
{"formula": "C2H3CuN4S", "space_group": "P2_1/c", "property": "effective masses", "method": {"name": "r²SCAN+rVV10 without spin–orbit coupling or phonons, as the bare bands' conductivity masses, averaged over each edge's carriers at 300 K", "program": "The DFT code and BoltzTraP2 26.3.1"}, "notes": ["The layers lie in the bc plane.", "A carrier's mass is the harmonic mean over directions.", "The distance to the next band is the least at one k-point, among the states within 0.1 eV of the edge.", "Spin–orbit coupling splits a degenerate valence top, and can make the holes' density-of-states mass lighter.", "Values are capped at 50 mₑ. A heavier mass is only rough, and the interpolation's noise can make it far too light.", "Coordinates of k are in the reciprocal axes of the conventional cell.", "The remaining notes are on the crystal's structure and ground state.", "r²SCAN+rVV10 puts Cu's and Ag's filled d levels too high, so such a compound's gap is typically 0.6 to 1.1 eV too narrow, and can close."], "caution": "Some of these results are doubtful; see the notes after them.", "values": {"electron_mass_mₑ": 9.9, "electron_masses_by_direction_mₑ": {"along b": 4.1, "at 11° from c": 22, "at 11° from the normal to the bc plane": "over 50"}, "electron_mass_within_layers_mₑ": 7.0, "electron_density_of_states_mass_mₑ": 14, "effective_density_of_conduction_states_at_300_K_per_cm3": 1.3e+21, "conduction_bottom_at": "zone-boundary point k = (0, 0.5, 0)", "distance_to_the_next_conduction_band_eV": 0.0, "hole_mass_mₑ": 15, "hole_masses_by_direction_mₑ": {"along c": 6.8, "along b": 19, "normal to the bc plane": "over 50"}, "hole_mass_within_layers_mₑ": 10, "hole_density_of_states_mass_mₑ": 24, "effective_density_of_valence_states_at_300_K_per_cm3": 2.9e+21, "valence_top_at": "zone-boundary point k = (0.5, 0.5, −0.5)", "distance_to_the_next_valence_band_eV": 0.0}, "structure": {"cell": {"a": 8.516, "b": 4.867, "c": 11.864, "beta": 113.51}, "sites": [["Cu", "4e", 0.0162, 0.0057, 0.3436], ["C", "4e", 0.2009, 0.498, 0.6498], ["C", "4e", 0.4381, 0.2397, 0.6164], ["N", "4e", 0.1067, 0.7169, 0.5932], ["N", "4e", 0.1546, 0.7161, 0.0005], ["N", "4e", 0.274, 0.6232, 0.4986], ["N", "4e", 0.3054, 0.0551, 0.091], ["H", "4e", 0.42, 0.1361, 0.5309], ["H", "4e", 0.4251, 0.0945, 0.6817], ["H", "4e", 0.4364, 0.662, 0.3468], ["S", "4e", 0.1938, 0.1953, 0.2693]], "relaxed_in": "r²SCAN+rVV10", "starting_structure": "a measured one from the Crystallography Open Database"}, "ground_state": {"method": "r²SCAN+rVV10", "program": "dft", "energy_above_hull_meV_per_atom": 286, "magnetic_order": "none"}, "notes_on_the_results": {"notes": ["Electrons, whose edge lies at the zone-boundary point k = (0, 0.5, 0): 4.12 mₑ along b, 21.9 at 11° from c and 67 at 11° from the normal to the bc plane, with a harmonic mean of 9.90. Within the layers the mass runs from 4.12 mₑ along b to 22.5 along c, with a harmonic mean of 6.97. Their density-of-states mass, with all bands and valleys, is 13.7 mₑ. Two bands meet at the edge, to within 5 meV.", "Holes, whose edge lies at the zone-boundary point k = (0.5, 0.5, −0.5): 6.85 mₑ along c, 19.3 along b and 360 normal to the bc plane, with a harmonic mean of 15.0. Within the layers the mass runs from 6.85 mₑ along c to 19.3 along b, with a harmonic mean of 10.1. Their density-of-states mass, with all bands and valleys, is 23.8 mₑ. Two bands meet at the edge, to within 5 meV.", "The remaining notes are on the crystal's structure and ground state.", "Its volume ends 6% smaller than in the measured structure from which it began. The calculation leaves out thermal and zero-point expansion."], "on_the_method": {"known_error": "We have no test on bands as narrow as its electrons' and holes', whose masses depend strongly on the functional, and whose real carriers often hop as small polarons."}}, "run_times": {"this_property": ["r²SCAN+rVV10 single point with band energies, 6 runs (44 atoms, 24 k-points): from 8 s (bands at 2 k-points) to 48 s (bands at 320 k-points) on 16 vCPUs (AMD EPYC), summing to 3.1 min.", "BoltzTraP2, band interpolation and Boltzmann transport (44 atoms, 12 bands, 502 irreducible k-points): 6 s on 4 vCPUs (Intel Xeon).", "Together these used 50 vCPU-minutes."]}}